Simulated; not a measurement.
{"step": "HCHO* → CH2* + O*", "face": "IrAl(110)", "about": "Part of a network of reactions for the thermal atomic layer deposition of IrAl on itself. The slab was cut from the crystal at rev-vdW-DF2's lattice (a = 3.006 Å), and is 6.5 Å thick, with its lowest 50% of atoms held and Al and Ir outermost. In rev-vdW-DF2 it had the lowest surface energy, by only 1 to 3%, of 8 endings of 5 low-index faces that aren't polar, each in its smallest cell, at chemical potentials midway between those of the film's equilibria with its two neighbouring solids. In rev-vdW-DF2's tests of this slab with Cl, CO and an adatom, a finer k-mesh than the energies' moved an energy of adsorption by up to 0.04 eV (2.2%), a wider cell (where the site was the same) by 0.02 eV (1.0%), and more held layers by 0.08 eV (4.1%), where the percentages are of those energies' mean size.", "method": "Plane-wave PAW DFT in our DFT code. rev-vdW-DF2 made the structures and vibrations, from starts that learned potentials proposed, and r²SCAN+rVV10, optB88-vdW and RPBE are single points on those structures. optB88-vdW is close kin to rev-vdW-DF2, so their agreement shows little, and RPBE has no dispersion, so it binds large fragments too weakly. A star marks what is adsorbed. Each fragment is alone in its cell on a clean face, where a film that grows is crowded and rough. Energies are electronic, with no zero-point energy unless they say so. The slab is Al32Ir32, with its lowest 32 atoms held, in a cell of 1.02 nm² by 22.5 Å, with a dipole correction. Its k-mesh is 2×2 shifted for structures and 3×3 for energies, which are extrapolated from a Gaussian smearing of 0.2 eV. Each energy had a search for lower electronic states. rev-vdW-DF2's also tested for a magnet, and the other methods have spin only where it found one. Wavenumbers are with the slab held still, so by the reduced mass the stretch of a bond to one of its atoms is too low, by up to about half where that atom is much the lighter. Reactants and products are each at their lowest found, and apart, from runs that aren't among those timed here. Free molecules and solids were relaxed in rev-vdW-DF2 too, in cells and meshes of their own, and each method has one cutoff for them and the slab. Atoms count as bonded within 1.22 times the sum of their covalent radii plus 0.1 Å, and hollows of different stacking aren't told apart.", "search": "The learned potential PET-MAD began 18 scans and 40 guesses with the bonds half made, and refined the lowest, which it also tried at 24 other places. Another learned potential climbed from 32 copies of the lowest tops. DFT tried 1 of the lowest paths, and a lower one may exist. Moves between sites and conformers are taken to be faster than the step. One calculator jumped between all these structures, which is the likely cause of any warning on its trajectory's energy.", "known_errors": ["Against 15 barriers of small molecules on Ru, Rh, Ir and NiAl, derived from measurements (three are those of functionals that match molecular beams, one of them RPBE), the mean absolute error was 0.41 eV (46% of the mean size) in rev-vdW-DF2, 0.50 (55%) in r²SCAN+rVV10, 0.35 (39%) in optB88-vdW and 0.16 (18%) in RPBE. On average rev-vdW-DF2 put the 7 from the gas 0.56 eV (77%) too low, the 5 splittings on the surface 0.29 eV (31%) too low and the 3 recombinations 0.28 eV (22%) too high. In rev-vdW-DF2, 29 differences between them of over 0.2 eV (0.87 on average) were 58% off, and 86% had the right sign. So rev-vdW-DF2 missed our pass mark (0.2 eV and 25%, with differences under 50% off and 85% right in sign). RPBE met it. Trends between faces are barely tested. No measured case had a halogen, a precursor or a large ligand, or was on Mo or a silicide.", "A random 162 steps were searched again on PET-MAD alone, about three times as hard and from another seed. In rev-vdW-DF2 its top was over 0.1 eV lower (about 14% of a typical barrier) in 24, and that much higher in 11. Only 10 of the lower ones were converged saddles that lead to the products, and those were at most 0.5 eV lower.", "As a test of the program alone, VASP made r²SCAN+rVV10 single points on the same structures for 1099 steps of smaller fragments without spin. Its barriers differed from our DFT code's by a mean 0.004 eV (0.6% of their mean size), and by at most 0.03."], "outcome": "The top is a saddle that was converged on DFT's forces, with a negative curvature along its mode. DFT relaxations from its two sides gave the structures before and after it. Those could stop at 0.05 eV/Å, so either may be a shelf and no true minimum.", "top_above_the_reactants_eV": {"rev-vdW-DF2": 0.46, "r²SCAN+rVV10": 0.48, "optB88-vdW": 0.4, "RPBE": 0.53, "range": "0.13 eV, 28% of their mean size (0.08 eV without RPBE)"}, "top_above_the_free_molecule_eV": {"rev-vdW-DF2": -0.9, "r²SCAN+rVV10": -1.1, "optB88-vdW": -0.94, "RPBE": -0.06, "range": "1.04 eV, 139% of their mean size (0.20 eV without RPBE)", "signs": "agree"}, "reaction_energy_eV": {"rev-vdW-DF2": -0.36, "r²SCAN+rVV10": -0.4, "optB88-vdW": -0.39, "RPBE": -0.31, "range": "0.09 eV, 25% of their mean size (0.04 eV without RPBE)", "signs": "agree"}, "rates": {"about": "By transition-state theory, at kT/h over the highest in free energy of the top and the two sides, with no tunnelling, diffusion or count of equivalent paths. Where two fragments meet, a constant is per site, and is to be multiplied by both coverages. The adsorbate's atoms vibrate harmonically on a rigid slab, with imaginary modes and those under 50 cm⁻¹ raised to that, which understates the entropy of what is loosely bound.", "°C": [200, 300, 400], "forward": {"rev-vdW-DF2_zero_point_change_to_the_top_eV": -0.07, "rev-vdW-DF2_prefactor_over_the_top_at_300_°C_per_s": "9.1e+12", "log10_rate_constant_per_s": {"rev-vdW-DF2": [8.7, 9.5, 10.1], "r²SCAN+rVV10": [8.5, 9.3, 9.9], "optB88-vdW": [9.4, 10.1, 10.6], "RPBE": [8.0, 8.9, 9.6], "range": [1.4, 1.2, 1.0], "range_without_RPBE": [0.9, 0.8, 0.7]}}, "backward": {"rev-vdW-DF2_zero_point_change_to_the_top_eV": 0.02, "rev-vdW-DF2_prefactor_over_the_top_at_300_°C_per_s": "7.5e+12", "log10_rate_constant_per_s": {"rev-vdW-DF2": [3.9, 5.5, 6.6], "r²SCAN+rVV10": [3.3, 5.0, 6.1], "optB88-vdW": [4.3, 5.8, 6.9], "RPBE": [3.8, 5.4, 6.5], "range": [1.0, 0.8, 0.8], "range_without_RPBE": [1.0, 0.8, 0.8]}}, "from_the_gas": {"about": "Of an ideal gas that is trapped at every collision, and then either leaves or takes this step, on 15 sites a nm².", "collisions_per_site_and_s_at_10_Pa": [15000.0, 13000.0, 12000.0], "log10_chance_per_collision": {"rev-vdW-DF2": [0.0, 0.0, 0.0], "r²SCAN+rVV10": [0.0, 0.0, 0.0], "optB88-vdW": [0.0, 0.0, 0.0], "RPBE": [-4.3, -4.3, -4.2], "range": [4.3, 4.3, 4.2], "range_without_RPBE": [0.0, 0.0, 0.0]}}}, "in_rev-vdW-DF2": {"apart": {"HCHO*": "C to 1 Ir; O to 1 Al and 1 Ir", "CH2*": "C to 1 Al and 2 Ir; H to 1 Al", "O*": "O to 2 Al and 1 Ir"}, "along_the_path": {"before": {"eV_against_the_top_on_the_structures_mesh": -0.28, "parting_C1–O4_Å": 1.49, "bonded": "C to 1 Ir; O to 2 Al"}, "top": {"eV_against_the_top_on_the_structures_mesh": 0.0, "parting_C1–O4_Å": 1.94, "bonded": "C to 1 Ir; O to 2 Al"}, "after": {"eV_against_the_top_on_the_structures_mesh": -0.4, "parting_C1–O4_Å": 3.05, "bonded": "C to 1 Ir; O to 2 Al and 1 Ir"}}, "at_the_top": {"bonds_to_the_slab_Å": {"C1–Ir(s)": [1.99], "O4–Al(s)": [1.88, 1.88]}, "own_bonds_Å": {"C1–H2": 1.1, "C1–H3": 1.1}, "bader_charge_e": -1.36, "bader_charges_e": {"C1": -0.1, "H2": 0.05, "H3": 0.05, "O4": -1.36}, "work_function_eV": {"clean": 5.22, "with_it": 4.95}, "d_band_centre_of_the_bonded_atoms_when_clean_eV": -1.69, "largest_move_of_a_slab_atom_Å": 0.21, "wavenumbers_cm-1": "368i 209 230 393 409 585 737 772 1025 1385 2973 3048", "structure_Å": "C1 0.00 0.00 1.69; H2 -0.58 -0.70 2.31; H3 0.46 0.78 2.31; O4 -1.51 1.06 1.10; Ir(s) 0.68 -0.48 -0.12; Al(s) -0.37 2.06 0.00; Al(s) -2.07 -0.35 0.00"}}, "notes": ["No barrier was sought between the gas and its adsorbed state."], "run_times": ["a search for a fragment's poses with the learned potential PET-MAD (68 atoms): 118 s on 16 vCPUs (AMD EPYC).", "a search for a step's saddles with the learned potential PET-MAD (68 atoms): 283 s on 16 vCPUs (Intel Xeon).", "rev-vdW-DF2 search for a saddle and its ends in our DFT code, with the learned potential PET-MAD choosing the steps (68 atoms): 214 s on 16 vCPUs (AMD EPYC).", "rev-vdW-DF2 relaxation of a slab in our DFT code (64 atoms): 18 s on 16 vCPUs (AMD EPYC).", "rev-vdW-DF2 single point on a slab in our DFT code, with a search for lower electronic states, 3 runs (64 to 68 atoms): 18 to 173 s each on 16 vCPUs (AMD EPYC).", "r²SCAN+rVV10 single point on a slab in our DFT code, with a search for lower electronic states, 2 runs (64 to 68 atoms): 67 to 83 s each on 16 vCPUs (AMD EPYC).", "optB88-vdW single point on a slab in our DFT code, with a search for lower electronic states, 2 runs (64 to 68 atoms): 24 to 50 s each on 16 vCPUs (AMD EPYC, Intel Xeon).", "RPBE single point on a slab in our DFT code, with a search for lower electronic states, 2 runs (64 to 68 atoms): 18 to 22 s each on 16 vCPUs (AMD EPYC).", "searches for saddles and their ends with a learned potential, and not DFT (68 atoms): 20 s on one shared H100.", "rev-vdW-DF2 force constants of an adsorbate by finite differences in our DFT code (68 atoms): 291 s on 16 vCPUs (Intel Xeon)."]}